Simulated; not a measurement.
{"formula": "DyNi2Ga3", "space_group": "P6/mmm", "property": "dilute substitutional solute", "of": {"solute": "Al"}, "method": {"name": "r²SCAN supercell, relaxed in a fixed cell and corrected for its strain", "program": "our DFT code", "known_error": "In pure non-magnetic metals, plain r²SCAN missed 22 measured heats of solution by 0.13 eV on average and up to 0.5, 32 changes of volume by 0.6 Å³ and up to 3.8, with transition metals' the worst, and 18 bindings with a vacancy by 0.07 eV and up to 0.2, and all three heats at saturation were 0.3 to 0.7 eV too high; no compound was checked."}, "notes": ["One atom of Al took the place of one of Ga or Dy or Ni in a supercell of 54 atoms that repeats every 9.8 Å, and the atoms were relaxed in the fixed cell. Each of five unlike sites was calculated.", "An element's sites are numbered in the order in which the structure lists them.", "The remaining notes are on the crystal's structure and ground state.", "Dy is calculated as trivalent, with its 4f electrons held in the core, so their moment and levels are left out. Its PAW file is pslibrary's, regenerated with an added f projector that was set by agreement with VASP."], "values": {"replaces": "Ga", "site": ["Ga", "3f", 0.5, 0, 0], "heat_of_solution_from_its_element_eV": -0.75, "chemical_potential_of_the_replaced_atom_for_that_heat_from_its_element_eV": -0.51, "heat_of_solution_at_saturation_eV": 0.31, "change_of_volume_Å3_per_solute_atom": 0.2}, "structure": {"cell": {"a": 8.911, "c": 4.023}, "sites": [["Dy", "1a", 0, 0, 0], ["Dy", "2d", "1/3", "2/3", 0.5], ["Ni", "6l", 0.1827, 0.3654, 0], ["Ga", "3f", 0.5, 0, 0], ["Ga", "6k", 0.2925, 0, 0.5]], "relaxed_in": "r²SCAN", "starting_structure": "a calculated one from the Materials Project"}, "ground_state": {"method": "r²SCAN", "program": "our DFT code", "energy_above_hull_meV_per_atom": 7, "magnetic_order_without_4f_moments": "none"}, "notes_on_the_results": {"notes": ["Its heat of solution on Ga1 is −0.75 eV, counted from fcc Al (space group Fm-3m), so dissolving it gives off heat. That is for the growth of the host that favours the solute most, with a chemical potential, counted from the element at 0 K, of −0.51 eV for Ga, in equilibrium with solid Ni₂Ga₃ from the Materials Project, solid Dy₂Ni₃Ga₅ from Alexandria and solid DyNi₃Ga₂ from the Materials Project. The heat would be −0.74 eV on Ga2, −0.29 eV on Dy1, 0.84 eV on Ni and 1.32 eV on Dy2, in the growth that favours each. At saturation the heat on Ga1 is 0.31 eV, with chemical potentials, counted from the elements at 0 K, of −1.06 eV for Al and −0.51 eV for Ga, in equilibrium with solid Ni₂Ga₃ from the Materials Project, solid Dy₂Ni₃Ga₅ from Alexandria, solid DyNi₃Ga₂ from the Materials Project and solid NiAl from the Materials Project. That heat depends on how stable solid Dy₂Ni₃Ga₅ really is, for which only a predicted structure was used. The higher the heat at saturation, the less dissolves.", "With the Al on Ga1, relaxing moves the nearest atoms: 4 Ni by under 0.01 Å; 4 Ga by 0.02 Å inwards. The Al stays on the site, and as nearest neighbours has 4 Ni at 2.46 Å and 4 Ga at 2.72 Å. By the cell's stress and the host's bulk modulus, each atom of Al would hardly change the crystal's volume, by 0.2 Å³. This state has no moments, and no run started with one on the solute.", "On Ga2 the Al would change the volume by +0.3 Å³, and has 4 Ni at 2.46 Å and 4 Ga at 2.60 to 2.71 Å. On Dy1 it would change the volume by −7.6 Å³, and has 6 Ni at 2.61 Å and 12 Ga at 3.31 to 3.33 Å. On Ni it would change the volume by +9.2 Å³, and has 6 Ga at 2.56 Å, 2 Ni at 2.71 Å and 1 Dy at 2.96 Å. On Dy2 it would change the volume by −0.8 Å³, ends 1.13 Å off the site, and has 3 Ni at 2.43 Å and 3 Ga at 2.80 Å.", "No site between the atoms was calculated. Each cell was relaxed again after the Al had been pushed 0.3 Å off its place, so that no symmetry could hold it. That lowered the cell's energy by 0.33 eV for the lone Al on Dy2, and the results above are for that form. A lower form may still have been missed. Zero-point motion and the entropy of vibrations are left out. The 4f electrons of Dy are held in the core, so their moments are left out, and their number can't change."]}, "run_times": {"this_property": ["Choice of a supercell: 2 s on 16 vCPUs (AMD EPYC).", "Our DFT code, r²SCAN single point, 15 runs: from 92 s (54 atoms, 3×3×3 k-mesh, spin-polarised) to 8.2 min (54 atoms, 176 k-points) on 16 vCPUs (Intel Xeon), summing to 57 min.", "Our DFT code, r²SCAN relaxation in a fixed cell, 16 runs (54 atoms, 3×3×3 k-mesh): from 27 s (4 steps) to 2.6 min (8 steps) on 16 vCPUs (Intel Xeon), summing to 24 min.", "Together these used 22 vCPU-hours.", "Its runs, timed or not, include those on the perfect crystal, but not any shared ones behind its elements' energies and its competing phases."]}}